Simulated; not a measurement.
{"formula": "Ca3Cu6Si2", "space_group": "Im-3m", "property": "phonon-limited electrical resistivity", "method": {"name": "An attempt at harmonic phonons and their coupling to the electrons by linear response in r²SCAN, without spin–orbit coupling, and then at the Boltzmann equation, whose result our own script scales to the converged plasma energy", "program": "dft", "known_error": "In our tests it gave 0.35 to 1.6 times the measured resistivities of 37 compounds, and typically 0.85 times."}, "caution": "Some of these results are doubtful; see the notes after them.", "values": {"resistivity_300K_microohm_cm": null}, "structure": {"cell": {"a": 8.999}, "sites": [["Ca", "12e", 0.2814, 0, 0], ["Cu", "24h", 0, 0.3287, 0.3287], ["Si", "8c", 0.25, 0.25, 0.25]], "relaxed_in": "r²SCAN", "starting_structure": "a calculated one from the Alexandria database"}, "ground_state": {"method": "r²SCAN", "program": "dft", "energy_above_hull_meV_per_atom": 23, "magnetic_order": "ferromagnetic", "kind_of_order_is_decided_in_this_method": false}, "notes_on_the_results": {"notes": ["No value is given. The ground state has moments, which a run in PBEsol didn't keep, and this calculation is of the crystal without them.", "The run's numbers follow all the same. They may be far off.", "The DFT code relaxed the crystal again in r²SCAN, where its volume is 0.2% larger. Linear response gave its harmonic phonons and their coupling to the electrons, on a mesh that stands for a supercell 16 Å wide. The electrons' smearing of 0.4 eV, with which the phonons were calculated, can hide a weak charge-density wave. For the sums over the Fermi surface, the phonons and their coupling were interpolated onto a much denser mesh.", "By the Boltzmann equation, phonons give a perfect crystal 39.5 μΩ cm at 300 K.", "Carriers, in r²SCAN: a plasma energy of 3.08 eV, 0.36 states per eV per atom at the Fermi level, and a root mean square speed of 0.41 × 10⁶ m/s.", "Scattering: λ = 0.31, and λ_tr = 0.30 with each collision counted by how much it turns the current. Half of λ_tr comes from phonons under 14.9 meV. The lifetime, by Drude's formula, is 13.1 fs.", "In μΩ cm, the resistivity is 1207 λ_tr over the square of the plasma energy in eV, times 0.96 for how fully 300 K excites the phonons, and times 1.06 for the rest: the current favours the states that scatter least, and the bands change within kT of the Fermi level. With only the temperature and the phonons' excitation changed, as in Ziman's formula, it rises by 0.360% per K at 300 K, and falls to 6.61 μΩ cm at 77 K, where that formula errs high. Half of the resistivity at 77 K comes from phonons under 10.9 meV.", "The mean free path, weighted by the current, is 6.25 nm. A square wire 8 nm wide along an edge of the cubic cell would have 64.5 μΩ cm, if its walls scatter every electron diffusely. Wires in other directions may differ: in our two tests on cubic metals, they gave up to 7% more in NiAl, and about twice as much in ReO₃.", "By Drude's formula, the resistivity is scaled from the plasma energy on the Fermi surface's mesh to the converged one. The mean free path isn't scaled, and its change with the mesh isn't given. With an eighth of the points on the mesh for the Fermi surface, the resistivity comes out 1% higher, and the wire's differs by 1%. The full mesh's density of states is within 3% of the converged one. The phonons' own mesh wasn't refined.", "The remaining notes are on the crystal's structure and ground state.", "The magnetic order is undecided, since a rougher run with opposed spins, which are slight within the atomic spheres, ended near or below parallel spins and wasn't followed up. DFT often gives a metal weak moments that the real one lacks, so this one's may not be real."]}, "run_times": {"this_property": ["r²SCAN single point, 2 runs (22 atoms): 5 s (3×3×3 k-mesh) and 13 s (7×7×7 k-mesh) on 4 vCPUs (AMD EPYC).", "r²SCAN relaxation (22 atoms, 5×5×5 k-mesh, 4 steps): 8 s on 16 vCPUs (Intel Xeon).", "r²SCAN DFPT electron–phonon coupling with its ground state, Boltzmann resistivity and Eliashberg equations (22 atoms, 4×4×4 k-mesh, 2×2×2 q-mesh, 12×12×12 fine k- and q-mesh): 16 min on 60 vCPUs (Intel Xeon).", "Together these used 16 vCPU-hours."]}}